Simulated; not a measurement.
{"formula": "C15H13Br2ClN2O3", "space_group": "P-1", "property": "electric field gradients and quadrupole couplings", "method": {"name": "r²SCAN+rVV10", "program": "dft", "known_error": "In our tests on 74 crystals, 83 quadrupole couplings of various elements lay typically 10% from the measured ones, and within 25% four times in five, though small ones can be far off."}, "notes": ["The gradients are for atoms at rest. Vzz is the tensor's principal value of largest size. A coupling is the size of eQVzz/h, for the isotope's tabulated quadrupole moment Q (Stone, IAEA, INDC(NDS)-0833, 2021). A site's number counts its element's sites in the structure's order.", "Our tests had no ²H, and no ¹⁴N in a molecule. Where water or a CH₃, NH₃ or NH₄ group turns, a measured coupling is an average, and can be far smaller.", "The remaining notes are on the crystal's structure and ground state.", "In a crystal of molecules, the gap in r²SCAN+rVV10 was typically 35 to 45% narrower than by G₀W₀ in our tests."], "caution": "Some of these results are doubtful; see the notes after them.", "structure": {"cell": {"a": 8.834, "b": 8.936, "c": 11.16, "alpha": 97.29, "beta": 111.64, "gamma": 99.88}, "sites": [["C", "2i", 0.0374, 0.0704, 0.2108], ["C", "2i", 0.0569, 0.5744, 0.227], ["C", "2i", 0.0528, 0.1615, 0.1224], ["C", "2i", 0.0833, 0.3902, 0.4155], ["C", "2i", 0.0777, 0.6071, 0.6767], ["C", "2i", 0.1002, 0.297, 0.5144], ["C", "2i", 0.0855, 0.51, 0.7665], ["C", "2i", 0.1828, 0.0525, 0.3086], ["C", "2i", 0.1801, 0.9632, 0.4112], ["C", "2i", 0.213, 0.5671, 0.3165], ["C", "2i", 0.2082, 0.2334, 0.1277], ["C", "2i", 0.2275, 0.4792, 0.4116], ["C", "2i", 0.3403, 0.1245, 0.3157], ["C", "2i", 0.3522, 0.2136, 0.2249], ["C", "2i", 0.4065, 0.0695, 0.8584], ["H", "2i", 0.0468, 0.645, 0.1538], ["H", "2i", 0.0859, 0.1196, 0.6714], ["H", "2i", 0.0864, 0.9811, 0.796], ["H", "2i", 0.2247, 0.304, 0.589], ["H", "2i", 0.1846, 0.7505, 0.6056], ["H", "2i", 0.2162, 0.3054, 0.058], ["H", "2i", 0.314, 0.036, 0.6633], ["H", "2i", 0.3491, 0.4756, 0.4828], ["H", "2i", 0.3977, 0.1489, 0.9369], ["H", "2i", 0.3664, 0.9496, 0.8666], ["H", "2i", 0.4511, 0.1091, 0.3929], ["H", "2i", 0.4743, 0.2698, 0.2304], ["H", "2i", 0.4632, 0.9087, 0.1307], ["O", "2i", 0.219, 0.6916, 0.679], ["O", "2i", 0.3012, 0.0989, 0.7359], ["O", "2i", 0.3092, 0.9661, 0.5064], ["N", "2i", 0.0288, 0.8759, 0.3971], ["N", "2i", 0.0341, 0.7905, 0.489], ["Br", "2i", 0.2993, 0.494, 0.8816], ["Br", "2i", 0.4078, 0.6775, 0.303], ["Cl", "2i", 0.128, 0.8126, 0.997]], "relaxed_in": "r²SCAN+rVV10", "starting_structure": "a measured one from the Crystallography Open Database"}, "values": {"sites": {"C1": {"Vzz_1e21_V_per_m2": 2.51, "asymmetry": 0.14}, "C2": {"Vzz_1e21_V_per_m2": 2.37, "asymmetry": 0.3}, "C3": {"Vzz_1e21_V_per_m2": -3.51, "asymmetry": 0.66}, "C4": {"Vzz_1e21_V_per_m2": 1.4, "asymmetry": 0.62}, "C5": {"Vzz_1e21_V_per_m2": -2.63, "asymmetry": 0.11}, "C6": {"Vzz_1e21_V_per_m2": 2.58, "asymmetry": 0.47}, "C7": {"Vzz_1e21_V_per_m2": 3.22, "asymmetry": 0.74}, "C8": {"Vzz_1e21_V_per_m2": 2.09, "asymmetry": 0.74}, "C9": {"Vzz_1e21_V_per_m2": 3.23, "asymmetry": 0.72}, "C10": {"Vzz_1e21_V_per_m2": -2.9, "asymmetry": 0.93}, "C11": {"Vzz_1e21_V_per_m2": 2.9, "asymmetry": 0.25}, "C12": {"Vzz_1e21_V_per_m2": 2.44, "asymmetry": 0.09}, "C13": {"Vzz_1e21_V_per_m2": 3.56, "asymmetry": 0.25}, "C14": {"Vzz_1e21_V_per_m2": 3.25, "asymmetry": 0.1}, "C15": {"Vzz_1e21_V_per_m2": 4.23, "asymmetry": 0.02}, "H1": {"Vzz_1e21_V_per_m2": 2.83, "asymmetry": 0.08, "isotope": "2H", "quadrupole_coupling_size_MHz": 0.196, "highest_NQR_line_MHz": 0.151}, "H2": {"Vzz_1e21_V_per_m2": 2.71, "asymmetry": 0.24, "isotope": "2H", "quadrupole_coupling_size_MHz": 0.187, "highest_NQR_line_MHz": 0.152}, "H3": {"Vzz_1e21_V_per_m2": 2.83, "asymmetry": 0.09, "isotope": "2H", "quadrupole_coupling_size_MHz": 0.195, "highest_NQR_line_MHz": 0.151}, "H4": {"Vzz_1e21_V_per_m2": 2.63, "asymmetry": 0.08, "isotope": "2H", "quadrupole_coupling_size_MHz": 0.181, "highest_NQR_line_MHz": 0.14}, "H5": {"Vzz_1e21_V_per_m2": 2.31, "asymmetry": 0.23, "isotope": "2H", "quadrupole_coupling_size_MHz": 0.16, "highest_NQR_line_MHz": 0.129}, "H6": {"Vzz_1e21_V_per_m2": 2.84, "asymmetry": 0.06, "isotope": "2H", "quadrupole_coupling_size_MHz": 0.196, "highest_NQR_line_MHz": 0.15}, "H7": {"Vzz_1e21_V_per_m2": 3.4, "asymmetry": 0.17, "isotope": "2H", "quadrupole_coupling_size_MHz": 0.235, "highest_NQR_line_MHz": 0.186}, "H8": {"Vzz_1e21_V_per_m2": 2.86, "asymmetry": 0.09, "isotope": "2H", "quadrupole_coupling_size_MHz": 0.197, "highest_NQR_line_MHz": 0.152}, "H9": {"Vzz_1e21_V_per_m2": 2.76, "asymmetry": 0.09, "isotope": "2H", "quadrupole_coupling_size_MHz": 0.191, "highest_NQR_line_MHz": 0.148}, "H10": {"Vzz_1e21_V_per_m2": 2.65, "asymmetry": 0.09, "isotope": "2H", "quadrupole_coupling_size_MHz": 0.183, "highest_NQR_line_MHz": 0.142}, "H11": {"Vzz_1e21_V_per_m2": 2.74, "asymmetry": 0.04, "isotope": "2H", "quadrupole_coupling_size_MHz": 0.189, "highest_NQR_line_MHz": 0.144}, "H12": {"Vzz_1e21_V_per_m2": 2.78, "asymmetry": 0.06, "isotope": "2H", "quadrupole_coupling_size_MHz": 0.192, "highest_NQR_line_MHz": 0.147}, "H13": {"Vzz_1e21_V_per_m2": 2.74, "asymmetry": 0.09, "isotope": "2H", "quadrupole_coupling_size_MHz": 0.189, "highest_NQR_line_MHz": 0.146}, "O1": {"Vzz_1e21_V_per_m2": 13.8, "asymmetry": 0.4, "isotope": "17O", "quadrupole_coupling_size_MHz": 8.54, "highest_NQR_line_MHz": 2.49}, "O2": {"Vzz_1e21_V_per_m2": -16.2, "asymmetry": 0.92, "isotope": "17O", "quadrupole_coupling_size_MHz": 10.0, "highest_NQR_line_MHz": 2.69}, "O3": {"Vzz_1e21_V_per_m2": -15.3, "asymmetry": 0.26, "isotope": "17O", "quadrupole_coupling_size_MHz": 9.48, "highest_NQR_line_MHz": 2.81}, "N1": {"Vzz_1e21_V_per_m2": -8.28, "asymmetry": 0.78, "isotope": "14N", "quadrupole_coupling_size_MHz": 4.09, "highest_NQR_line_MHz": 3.87}, "N2": {"Vzz_1e21_V_per_m2": -9.71, "asymmetry": 0.48, "isotope": "14N", "quadrupole_coupling_size_MHz": 4.8, "highest_NQR_line_MHz": 4.18}, "Br1": {"Vzz_1e21_V_per_m2": 76.1, "asymmetry": 0.08, "isotope": "79Br", "quadrupole_coupling_size_MHz": 568, "highest_NQR_line_MHz": 284}, "Br2": {"Vzz_1e21_V_per_m2": 76.1, "asymmetry": 0.02, "isotope": "79Br", "quadrupole_coupling_size_MHz": 568, "highest_NQR_line_MHz": 284}, "Cl": {"Vzz_1e21_V_per_m2": 35.1, "asymmetry": 0.06, "Vzz_axis": "towards a neighbouring C", "isotope": "35Cl", "quadrupole_coupling_size_MHz": 69.3, "highest_NQR_line_MHz": 34.7}}}, "ground_state": {"method": "r²SCAN+rVV10", "program": "dft", "energy_above_hull_meV_per_atom": 316, "magnetic_order": "none"}, "notes_on_the_results": {"notes": ["By Löwdin's projections, Cl's p orbital along the axis of Vzz holds 1.27 electrons, and the two across it 1.94 each on average. These counts move charge from anions to cations, so they compare only between sites with like neighbours, and to about 0.03 electron. In our tests such counts followed large changes of a gradient, but not always those of about 10%.", "Where the asymmetry is near 1, Vzz's sign and axis say little.", "The remaining notes are on the crystal's structure and ground state.", "Its volume ends 7% smaller than in the measured structure from which it began. The calculation leaves out thermal and zero-point expansion."]}, "run_times": {"this_property": ["r²SCAN+rVV10 single point with electric field gradients (72 atoms, 72 k-points): 29 s on 16 vCPUs (AMD EPYC).", "r²SCAN+rVV10 single point (72 atoms, 72 k-points): 39 s on 16 vCPUs (AMD EPYC).", "Together these used 18 vCPU-minutes."]}}